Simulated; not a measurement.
{"material": "Y4C5", "space_group": "Pbam (55)", "method": "Plane-wave PAW DFT in our DFT code, on a perfect, fully ordered crystal, which may really be disordered, or stable only at another pressure or temperature. The main method, r²SCAN, relaxed it at 0 K within its space group, and searched its primitive cell for a lower electronic or magnetic state. Its Fermi surface is in r²SCAN, PBEsol, LAK (the meta-GGA of Lebeda, Aschebrock and Kümmel), HSE06 and r²SCAN with spin–orbit coupling, all from that structure and any moments, with no further search. Spin–orbit coupling is left out unless it's named. The interpolated bands were cut into sheets at a row of energies, for a thermal mean at 295 K, and Chambers's formula was summed over the electrons' semiclassical orbits on them, without magnetic breakdown. Except in any section on phonons, the scattering isn't calculated. Every state is assumed to have either the same mean free path λ or the same relaxation time, whose size then cancels from the weak-field Hall coefficient. In r²SCAN with spin–orbit coupling the sheets are the program's coarser ones, since the run with the usual ones failed. The Hall tensors for assumed scattering in r²SCAN with spin–orbit coupling, at 295 K, and any bands' parts of them, come instead from further runs, in which our own code summed the weak-field limit of Chambers's formula over the sheets' triangles, with no orbits. Those sheets were cut at the usual accuracy, though in r²SCAN with spin–orbit coupling without the program's optional refinement.", "definitions": "The Hall tensor R is that of E = (R B) × J, and is negative for electrons. Its mean is a third of its trace. The Hall density is 1/|eR|, from that mean, and counts the carriers only for a single round pocket. ρλ is the resistivity times an equal path, and its mean is that of the mean conductivity. The Hall mobility is the size of the mean R over the mean resistivity, so in an anisotropic metal it mixes directions. It's left out where the anisotropy is extreme, or puts it above the mobility for every choice of axes. The ballistic conductance is per area of the named plane. x lies along a, y in the plane of a and b, and z at right angles to both.", "tests": "Our tests, as shares of a Hall tensor's largest component (or of 0.5e-10 m³/C, if that is more), for assumed scattering: in the main method, finer meshes and sheets moved about 4,000 metals' tensors at 0 K by a median 0.3%, about one in 100 by over 10%, and the worst by 56%. Our own sum over the triangles stands in for the orbits where the usual sheets failed, where ρλ differs over tenfold between directions, or where the tensors at 0 and 295 K lie very far apart. In PBEsol, VASP with BoltzTraP2 repeated 131 cells of up to 8 atoms within a median 2.5% for equal paths and 5% for equal times, though a tenth were over about 20% off, and the worst 73%. The finer settings moved the mean transverse magnetoresistance at 100 T nm by a median 0.3% of itself and up to 20%, where it's over 0.001%. HSE06's k-mesh is twice as coarse as the others', and neither it nor the phonons' meshes were tested.", "lab_check": "Our Hall coefficients missed their lab check, which was fixed beforehand for equal paths. In 15 nonmagnetic compounds at room temperature, two of them silicides and none an aluminide, the main method's differed from the measured ones by a median 59%, with one sign wrong, and 5 of 14 elements' signs were wrong too. For equal times the compounds' differed by 57%, with no sign wrong. With the phonons' own scattering they differed by 39%, with no sign wrong, in the 14 that gave a value. Most of the measurements are of films or were read off figures, and three doubtful ones were left out. Other studies of three of our worst misses, which we looked for only afterwards, differ from those used by up to tenfold and lie nearer to ours, so these figures may overstate our errors up to twofold.", "series": ["The C–Y system: Hall coefficients"], "doubts": ["Some of these results are doubtful; see the notes after them."], "with_the_phonons'_scattering": "Its phonons weren't calculated, so its stability is unchecked too.", "Hall_coefficient_at_295_K_for_assumed_scattering_1e-10_m3_C": {"r²SCAN": {"equal_mean_free_paths": {"field along a": -2.32, "field along b": -3.98, "field along c": 10.8, "mean": 1.51}, "equal_relaxation_times": {"field along a": -3.85, "field along b": -3.68, "field along c": 11.2, "mean": 1.23}}, "PBEsol": {"equal_mean_free_paths": {"field along a": -2.31, "field along b": -3.34, "field along c": 10.2, "mean": 1.52}, "equal_relaxation_times": {"field along a": -3.82, "field along b": -3.61, "field along c": 11.3, "mean": 1.28}}, "LAK": {"equal_mean_free_paths": {"field along a": -2.12, "field along b": -4.08, "field along c": 10.3, "mean": 1.36}, "equal_relaxation_times": {"field along a": -3.8, "field along b": -3.7, "field along c": 10.9, "mean": 1.14}}, "HSE06": {"equal_mean_free_paths": {"field along a": -2.33, "field along b": -4.46, "field along c": 11.9, "mean": 1.7}, "equal_relaxation_times": {"field along a": -3.89, "field along b": -3.66, "field along c": 11.4, "mean": 1.29}}, "r²SCAN with spin–orbit coupling": {"equal_mean_free_paths": {"field along a": -2.33, "field along b": -3.98, "field along c": 11.0, "mean": 1.55}, "equal_relaxation_times": {"field along a": -3.87, "field along b": -3.71, "field along c": 11.4, "mean": 1.29}}}, "its_mean_for_equal_paths": {"sign": "All 5 methods with a value have it positive, though they share that assumption.", "range_across_methods_1e-10_m3_C": 0.34, "as_percent_of_their_mean_size": 22.0}, "from_that_mean": {"r²SCAN": {"sign": "as of holes", "Hall_density_1e22_per_cm3": 4.13, "Hall_density_per_atom": 0.665, "Hall_mobility_for_each_nm_of_path_cm2_V_s": 0.713}, "PBEsol": {"sign": "as of holes", "Hall_density_1e22_per_cm3": 4.11, "Hall_density_per_atom": 0.661, "Hall_mobility_for_each_nm_of_path_cm2_V_s": 0.72}, "LAK": {"sign": "as of holes", "Hall_density_1e22_per_cm3": 4.58, "Hall_density_per_atom": 0.737, "Hall_mobility_for_each_nm_of_path_cm2_V_s": 0.643}, "HSE06": {"sign": "as of holes", "Hall_density_1e22_per_cm3": 3.67, "Hall_density_per_atom": 0.59, "Hall_mobility_for_each_nm_of_path_cm2_V_s": 0.787}, "r²SCAN with spin–orbit coupling": {"sign": "as of holes", "Hall_density_1e22_per_cm3": 4.03, "Hall_density_per_atom": 0.648, "Hall_mobility_for_each_nm_of_path_cm2_V_s": 0.729}}, "by_band_in_r²SCAN_for_equal_paths": {"about": "The bands near the Fermi level, upwards in energy, but for those with next to no part. Two that a screw axis sticks together on a face of the zone count as one.", "bands": [{"percent_of_the_conductivity": 0.6, "part_of_the_mean_Hall_coefficient_1e-10_m3_C": 0.324}, {"percent_of_the_conductivity": 44.5, "part_of_the_mean_Hall_coefficient_1e-10_m3_C": -0.461}, {"percent_of_the_conductivity": 54.9, "part_of_the_mean_Hall_coefficient_1e-10_m3_C": 1.65}]}, "magnetoresistance": {"about": "The rise of the resistivity in a field, in % and to no finer than 0.001, for equal paths. It depends only on the field times the path. A mean is over fields and currents along x, y and z. These values have no lab check.", "transverse_mean": {"r²SCAN": {"100 T nm": 1.1, "1000 T nm": 28.0}, "PBEsol": {"100 T nm": 0.99, "1000 T nm": 27.0}, "LAK": {"100 T nm": 1.1, "1000 T nm": 28.0}, "HSE06": {"100 T nm": 1.1, "1000 T nm": 28.0}, "r²SCAN with spin–orbit coupling": {"100 T nm": 2.1, "1000 T nm": 40.0}}, "longitudinal_mean": {"r²SCAN": {"100 T nm": 0.58, "1000 T nm": 14.0}, "PBEsol": {"100 T nm": 0.55, "1000 T nm": 14.0}, "LAK": {"100 T nm": 0.56, "1000 T nm": 14.0}, "HSE06": {"100 T nm": 0.56, "1000 T nm": 14.0}, "r²SCAN with spin–orbit coupling": {"100 T nm": 0.55, "1000 T nm": 11.0}}, "in_r²SCAN_at_100_T_nm": {"field along x": {"current along x": 0.85, "current along y": 0.8, "current along z": 0.41}, "field along y": {"current along x": 2.3, "current along y": 0.55, "current along z": 0.95}, "field along z": {"current along x": 1.1, "current along y": 0.73, "current along z": 0.33}}}, "Fermi_surface": {"r²SCAN": {"rho_lambda_1e-16_ohm_m2": {"along a": 26.1, "along b": 23.8, "along c": 16.3, "mean": 21.2}, "mean_speed_1e5_m_s": 4.76, "ballistic_conductance_1e15_S_m2": {"(001)": 0.395, "(100)": 0.292, "(010)": 0.311, "(110)": 0.313, "(101)": 0.392, "(011)": 0.398, "(111)": 0.392}}, "PBEsol": {"rho_lambda_1e-16_ohm_m2": {"along a": 26.1, "along b": 23.3, "along c": 16.4, "mean": 21.1}, "mean_speed_1e5_m_s": 4.42, "ballistic_conductance_1e15_S_m2": {"(001)": 0.395, "(100)": 0.294, "(010)": 0.318, "(110)": 0.316, "(101)": 0.391, "(011)": 0.399, "(111)": 0.391}}, "LAK": {"rho_lambda_1e-16_ohm_m2": {"along a": 26.4, "along b": 23.6, "along c": 16.3, "mean": 21.2}, "mean_speed_1e5_m_s": 4.8, "ballistic_conductance_1e15_S_m2": {"(001)": 0.395, "(100)": 0.29, "(010)": 0.312, "(110)": 0.312, "(101)": 0.391, "(011)": 0.398, "(111)": 0.392}}, "HSE06": {"rho_lambda_1e-16_ohm_m2": {"along a": 26.7, "along b": 25.6, "along c": 16.1, "mean": 21.6}, "mean_speed_1e5_m_s": 5.72, "ballistic_conductance_1e15_S_m2": {"(001)": 0.396, "(100)": 0.285, "(010)": 0.293, "(110)": 0.303, "(101)": 0.392, "(011)": 0.396, "(111)": 0.391}}, "r²SCAN with spin–orbit coupling": {"rho_lambda_1e-16_ohm_m2": {"along a": 26.4, "along b": 23.9, "along c": 16.3, "mean": 21.3}, "mean_speed_1e5_m_s": 4.74, "ballistic_conductance_1e15_S_m2": {"(001)": 0.395, "(100)": 0.289, "(010)": 0.308, "(110)": 0.31, "(101)": 0.392, "(011)": 0.399, "(111)": 0.392}}}, "at_0_K": {"Hall_coefficient_1e-10_m3_C": {"r²SCAN": {"equal_mean_free_paths": {"field along a": -2.64, "field along b": -4.82, "field along c": 10.1, "mean": 0.897}, "equal_relaxation_times": {"field along a": -3.85, "field along b": -3.73, "field along c": 11.0, "mean": 1.15}}}, "largest_change_of_a_component_with_finer_meshes_and_sheets_in_r²SCAN": {"equal_mean_free_paths": {"1e-10_m3_C": 0.019, "percent_of_the_largest_component": 0.2}, "equal_relaxation_times": {"1e-10_m3_C": 0.038, "percent_of_the_largest_component": 0.3}}}, "copper_calculated_likewise": {"Hall_coefficient_at_295_K_1e-10_m3_C": {"with_the_phonons'_scattering": {"r²SCAN": -0.399, "PBEsol": -0.389, "RPBE": -0.477}, "equal_mean_free_paths": {"r²SCAN": -0.357, "PBEsol": -0.358, "LAK": -0.35, "HSE06": -0.375}, "equal_relaxation_times": {"r²SCAN": -0.452, "PBEsol": -0.453, "LAK": -0.444, "HSE06": -0.472}}, "transverse_magnetoresistance_at_100_T_nm_percent": {"r²SCAN": 0.027, "PBEsol": 0.027, "LAK": 0.027, "HSE06": 0.028}}, "structure_in_r²SCAN": {"conventional_cell": {"lengths_A": [6.5899, 11.9637, 3.6733], "angles_deg": [90.0, 90.0, 90.0]}, "primitive_vectors_A": [[6.5899, 0.0, 0.0], [0.0, 11.9637, 0.0], [0.0, 0.0, 3.6733]], "fractional_sites": [["Y", 0.1067, 0.1957, 0.0], ["Y", 0.8933, 0.8043, 0.0], ["Y", 0.3933, 0.6957, 0.0], ["Y", 0.6067, 0.3043, 0.0], ["Y", 0.2437, 0.9574, 0.5], ["Y", 0.7563, 0.0426, 0.5], ["Y", 0.2563, 0.4574, 0.5], ["Y", 0.7437, 0.5426, 0.5], ["C", 0.0, 0.0, 0.0], ["C", 0.5, 0.5, 0.0], ["C", 0.0992, 0.656, 0.5], ["C", 0.9008, 0.344, 0.5], ["C", 0.4008, 0.156, 0.5], ["C", 0.5992, 0.844, 0.5], ["C", 0.1389, 0.7644, 0.5], ["C", 0.8611, 0.2356, 0.5], ["C", 0.3611, 0.2644, 0.5], ["C", 0.6389, 0.7356, 0.5]]}, "notes_on_the_results": {"doubts": ["In HSE06 the program warned of a possible lower state, with a gap or unpaired spins, though true metals can get that warning too. None was searched for."]}, "run_times": ["r²SCAN relaxation of the crystal, with a search for lower electronic states, in our DFT code (18 atoms): 272 s on 32 vCPUs (Intel Xeon).", "r²SCAN Fermi sheets at 295 K, with their orbits in a magnetic field, in our DFT code (18 atoms): 158 s on 16 vCPUs (Intel Xeon).", "r²SCAN Fermi sheets at 0 K, with their orbits in a magnetic field, in our DFT code, 2 runs (18 atoms): 88 to 175 s each on 16 vCPUs (Intel Xeon).", "PBEsol Fermi sheets at 295 K, with their orbits in a magnetic field, in our DFT code (18 atoms): 101 s on 16 vCPUs (AMD EPYC).", "LAK Fermi sheets at 295 K, with their orbits in a magnetic field, in our DFT code (18 atoms): 153 s on 16 vCPUs (AMD EPYC).", "HSE06 Fermi sheets at 295 K, with their orbits in a magnetic field, in our DFT code (18 atoms): 351 s on 16 vCPUs (Intel Xeon).", "r²SCAN with spin–orbit coupling Fermi sheets at 295 K, with their orbits in a magnetic field, in our DFT code, in which at least one calculation stopped for want of memory: 397 s on 16 vCPUs (Intel Xeon).", "r²SCAN with spin–orbit coupling Fermi sheets at 295 K, with their orbits in a magnetic field, in our DFT code (18 atoms): 552 s on 16 vCPUs (Intel Xeon).", "r²SCAN with spin–orbit coupling Fermi sheets at 295 K, for the sum over their triangles, in our DFT code (18 atoms): 298 s on 16 vCPUs (AMD EPYC)."]}